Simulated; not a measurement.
{"defect": "a dangling bond on Ge, backed by three O", "passivant": "Sb in place of the Ge", "place": "3.6 Å into the amorphous GeO₂ from interface 2, Ge(001) under GeO₂", "stack": "GeO₂ on Ge(001)", "series": ["one dangling bond's passivants (at H104, a dangling bond on Ge, backed by three O) in a stack of GeO₂ on Ge(001), by the passivant", "Sb in place of the Ge on the dangling bonds in a stack of GeO₂ on Ge(001)"], "model": "The clean cell has 193 atoms and is 11.4 × 11.4 Å in the plane. It repeats 18 Å of Ge and 11 Å of amorphous GeO₂, with no vacuum. In the plane the Ge has r²SCAN's lattice constant (a = 5.677 Å). The film is one small, fully bonded network of about 3.6 g/cm³, which stands in for the glass. The channel's atoms with one, two and three bonds to O number 4, 4 and 0 at interface 1, and 1, 4 and 3 at interface 2. The cell is one of 48 networks that were annealed by switching bonds under a model of springs, with six H atoms on chosen sorts of site. The learned potential PET-MAD relaxed the lowest, and r²SCAN chose among eight for a low energy, a clean gap, a small field in the channel and a usual density. The cell was aged until 47 anneals and pushes with PET-MAD proposed nothing that r²SCAN put 0.01 eV lower. r²SCAN then relaxed its atoms and its period. A real interface has many local structures, and this is only one.", "method": "Plane-wave PAW DFT in our DFT code, with waves that fade out about a cutoff of 510 eV and end at 561, the one k-point (¼, ¼, ¼) and 0.01 eV of Gaussian smearing. The meta-GGA r²SCAN and the screened hybrid HSE06 each relaxed all the atoms, at a fixed lattice. The learned potential PET-MAD, which knows no charge, relaxed 11 starts of the bare defect and 14 with the passivant, and proposed their forms. Rough neutral single points, and then the relaxed states' orbitals, suggested which charges could be stable with the Fermi level between about -1.6 and 1.9 eV on HSE06's scale below. No charge past ±4 was tried, nor past ±2 in a cell that differs from the clean one only by an O atom or an added H. r²SCAN relaxed the likeliest forms, and any that were built by rule, with the charge +1, 0 or −1 when bare and 0 with the passivant. HSE06 relaxed the lowest of them, and further starts. Each charge's lowest state was then solved again with a free spin and a search for lower electronic states. A charge counts only if it stays at the defect, and its periodic images are removed by this study's own solution of Komsa and Pasquarello's model for layered dielectrics. The single points are only of the charges that HSE06 holds. So small a cell can't show a shallow level. A layer's band edges are calculated apart, in the same functional on a k-mesh, and lined up by the potential at its inner atoms. They are the bulk material's, and lack a thin layer's confinement, though a monolayer's are those of the lone sheet. A crystal's have r²SCAN's shift from spin–orbit coupling, which nothing else has, and a glass's lie in the tails of its bands. No energy has vibrations or temperature.", "known_errors": "Against 10 measured activation energies of H₂'s reaction with dangling bonds and of the H's loss, with zero-point terms, HSE06 was 0.35 eV off on average (16% of their size). That missed our marks, but beat predicting no change between like cases. The others' mean misses were: HISS 0.36 eV (17%), r²SCAN 0.39 eV (18%). At the Si and Ge of a channel, its barriers counted from H₂ in the gas were on average 0.33 eV too low (21%), and its energies to free an H atom 0.48 eV too high (18%). Some of the measured barriers count from H₂ dissolved in the oxide, which could move that first error by 0.1 eV (6%) either way. Those are all in Si, SiGe, SiC or SiO₂, and no other material's, passivant's or step's energy was checked. r²SCAN's anharmonic X–H stretches were on average 2.6% from 12 measured ones, some of them on free surfaces. That failed our check, as it did no better between like cases than predicting no change. Against 10 measured levels of dangling bonds at Si and SiC under SiO₂, HSE06 was 0.58 eV off on average (28% of the gap). That failed our check, as it did no better between like cases than predicting no change. On Si its +1/0 levels were on average 0.31 eV too low (28%), and its 0/−1 levels 0.13 eV too high (12%). On SiC those of a C adatom over a second-layer C, which may not be the measured centre, were 2.01 eV too high (62%). Against 46 measured levels of main-group defects in bulk crystals, placed in the middle of such stacks' channels, HSE06 gave a value for 43, and was 0.13 eV off on average (7% of the gap). That missed our marks, but beat predicting no change between like cases. Against 24 measured levels of transition metals placed likewise, HSE06 was 0.18 eV off on average (13% of the gap). That passed our check. Against 9 measured levels in insulators, which are less surely assigned, HSE06 gave a value for 7, and was 0.54 eV off on average (8% of the insulator's calculated gap), mostly too low. That missed our marks, but beat predicting no change between like cases. Against 36 measured valence offsets at insulators, HSE06 was 0.73 eV off on average (36% of their size), mostly too low. That missed our marks, but beat predicting no change between like cases. HSE06's isotropic hyperfine couplings were a median of 22% from 9 measured ones. That missed our marks, but beat predicting no change between like cases. This stack's HSE06 barrier for holes from Ge into amorphous GeO₂, as a mean over its interfaces, is 0.64 eV (16%) under the median of 3 laboratories' measurements, which span 0.9 eV. A 4×4 k-mesh moved r²SCAN's formation energies of seven defects by up to 0.03 eV (about 1%) in a stack on Si that is 12 Å wide, and a Si vacancy's by 0.18 eV (about 5%) in one of 11 Å. The search for forms had one round unless the method says two, and it can miss a lower one, above all in a glass. After one round, a harder search put some charge over 0.1 eV lower in r²SCAN in 18 of 70 random defects, by 0.55 eV on average (19% of those formation energies) and up to 1.3. After two, a third round did so in 8 of 50 others, by 0.47 eV on average (23% of those formation energies) and up to 1.0. A state with fewer than two unpaired electrons had our DFT code's light search for lower electronic states, and its standard one lowered none of 180 such states. In 139 defects, VASP's r²SCAN levels on the same structures differed by 0.02 eV on average (0.8% of the first layer's HSE06 gap). In 73 cases drawn at random, a wider search from another seed found a passivated form over 0.1 eV lower in r²SCAN for 21, by up to 3.44 eV (74% of its binding energy). In 69 cases, VASP's r²SCAN binding energy on the same structures differed by 0.03 eV on average (0.5%).", "notes": ["Bare: In r²SCAN charge 0 lies 0.48 eV lower, by its relaxation alone, once the defect has moved to a site nearby, which isn't counted here.", "Bare: The defect may have further levels in its own layer's wider gap, since a charge whose orbital lies in the bands of Ge can't be kept on it here.", "With the passivant: No other charge was run, as no form had an orbital at the defect that could take one in that range. This cell can't show a shallow level.", "With the passivant: The defect may have further levels in its own layer's wider gap, since a charge whose orbital lies in the bands of Ge can't be kept on it here.", "Bare: In a separate study of the same states, a cell of twice the area moved HSE06's level +1/0 by +0.18 eV (27% of the gap). So the levels aren't converged to better than that."], "conventions": "Edges, levels and orbitals count from each functional's own valence edge of Ge, where that layer comes nearest to the bare defect. A built-in field makes that edge vary with depth, which moves any energy that changes the charge. A binding energy is what it takes to remove the passivant, and a reaction energy is negative where passivation gives energy off. A solid element has its r²SCAN structure, a dense k-mesh, and no spin unless it's Cr, Mn, Fe, Co or Ni. An energy at an edge or at mid-gap has the Fermi level there in Ge, and each defect in its lowest held charge. Atoms keep their numbers in the clean stack, added ones follow those, and z runs across the layers. Each near atom is at its periodic image nearest the defect, so a bond may cross the cell's edge. An IAO charge is an atom's charge in our DFT code's intrinsic atomic orbitals.", "band_edges_eV": {"HSE06": {"Ge": {"valence": 0.0, "conduction": 0.67}, "amorphous GeO₂": {"valence": -3.28, "conduction": 1.91}}, "HISS": {"Ge": {"valence": 0.0, "conduction": 0.93}, "amorphous GeO₂": {"valence": -3.77, "conduction": 2.52}}, "TASK": {"Ge": {"valence": 0.0, "conduction": 0.73}, "amorphous GeO₂": {"valence": -2.87, "conduction": 2.36}}, "r²SCAN": {"Ge": {"valence": 0.0, "conduction": 0.26}, "amorphous GeO₂": {"valence": -2.59, "conduction": 1.35}}, "G₀W₀ from HSE06, in the bulk crystal, on HSE06's scale, with no like correction to the defect's levels": {"known_error": "G₀W₀'s edges aren't shown to be better than the hybrids'.", "Ge": {"valence": -0.51, "conduction": 0.27}}}, "reaction_energy_at_mid-gap_eV": {"exchanging atoms with rhombohedral Sb and Ge": {"HSE06": -0.57, "HISS": -0.59, "r²SCAN": -0.66}}, "effect on the gap of Ge": {"bare, it has a deep level in the gap; with the passivant, it is neutral across the gap": ["HSE06", "HISS"], "bare, it is neutral across the gap; with the passivant, it is neutral across the gap": ["r²SCAN"]}, "lowest_held_charges_as_the_Fermi_level_rises_through_that_gap": {"bare": {"HSE06": ["+1", "0", "−1"], "HISS": ["+1", "0", "−1"], "TASK": ["0", "−1"], "r²SCAN": ["0"]}, "passivated": {"HSE06": ["0"], "HISS": ["0"], "r²SCAN": ["0"]}}, "charge_transition_levels_eV": {"bare": {"0/−1": {"HSE06": 0.61, "HISS": 0.89, "TASK": 0.47, "r²SCAN": 0.34}}, "passivated": "No deep level was found."}, "agreement_of_the_functionals": {"all_give_the_reaction_with_the_elements_one_sign": true, "all_give_one_effect_on_the_gap": false}, "bare_at_mid-gap_in_HSE06": [{"charge": "0", "net_spin_moment_mu_B": 1, "atoms": [{"atom": "Ge103", "bonds_angstrom": {"O177": 1.748, "O152": 1.766, "O142": 1.787}, "bond_angles_degrees": [100.3, 104.2, 108.4], "iao_charge": 1.24, "iao_charge_in_the_clean_stack": 1.39}], "largest_move_of_a_host_atom_angstrom": {"within 5 Å": 0.06, "beyond": 0.04}, "hirshfeld_spins": {"Ge103": 0.56, "O177": 0.12, "O152": 0.12, "O142": 0.12}, "hyperfine_couplings_MHz": [{"atom": "Ge103", "isotope": "Ge-73", "isotropic": -560.3, "principal_values": [-604.4, -538.3, -538.2]}, {"atom": "O177", "isotope": "O-17", "isotropic": -42.4, "principal_values": [-87.7, -20.4, -18.9]}, {"atom": "O152", "isotope": "O-17", "isotropic": -35.2, "principal_values": [-79.9, -13.6, -12.3]}, {"atom": "O142", "isotope": "O-17", "isotropic": -27.5, "principal_values": [-71.5, -6.0, -4.9]}], "localised_orbitals": [{"eV": -1.38, "spin": "up", "filling": 1.0, "share_on_the_near_atoms": 0.79, "largest_shares": {"Ge103": 0.41, "O177": 0.11, "O152": 0.11, "O142": 0.1}}, {"eV": 1.16, "spin": "down", "filling": 0.0, "share_on_the_near_atoms": 0.74, "largest_shares": {"Ge103": 0.4, "O177": 0.09, "O152": 0.09, "O142": 0.09}}], "included_correction_for_periodic_images_eV": 0.0}], "passivated_in_HSE06": [{"charge": "0", "net_spin_moment_mu_B": 0, "atoms": [{"atom": "Sb194", "bonds_angstrom": {"O177": 1.93, "O152": 1.946, "O142": 1.972}, "bond_angles_degrees": [89.0, 92.3, 94.8], "iao_charge": 1.53}], "new_bonds_angstrom": {"O142–Sb194": 1.97, "O152–Sb194": 1.95, "O177–Sb194": 1.93}, "largest_move_of_a_host_atom_angstrom": {"within 5 Å": 0.09, "beyond": 0.06}, "included_correction_for_periodic_images_eV": 0.0, "near_atoms_angstrom": {"Sb194": [0.0, 0.0, 0.0], "O177": [0.91, -1.63, 0.51], "O152": [0.59, -0.05, -1.85], "O142": [-1.63, -0.98, -0.53], "Ge108": [-3.04, 0.04, -0.52], "Ge114": [1.76, 1.01, -2.54], "O157": [-2.63, 1.49, -1.41], "Ge130": [2.01, -2.0, 1.77], "O159": [-3.18, 0.61, 1.14], "O149": [0.83, 2.94, 1.64], "O189": [3.18, 0.93, -1.52], "O160": [-0.91, 1.57, 3.38], "O143": [1.35, -1.53, 3.33], "O138": [1.21, 2.65, -2.63], "O169": [3.52, -1.23, 1.33], "O191": [-0.8, -3.81, 0.86], "O162": [-2.62, -1.96, 2.33]}}], "run_times": ["r²SCAN relaxation in our DFT code, 9 runs (192 to 193 atoms): 119 to 843 s each on 16 vCPUs (AMD EPYC, Intel Xeon).", "search of the defect's forms with the learned potential PET-MAD, 2 runs (192 atoms): 152 to 373 s each on 16 vCPUs (AMD EPYC).", "r²SCAN single point with a search for lower states in our DFT code, 4 runs (192 to 193 atoms): 159 to 1,080 s each on 16 vCPUs (AMD EPYC, Intel Xeon).", "r²SCAN rough single points on the proposed forms in our DFT code, 3 runs (192 atoms): 136 to 169 s each on 16 vCPUs (AMD EPYC 9755, Intel Xeon, Intel Xeon 6975P-C).", "HSE06 relaxation in our DFT code (193 atoms): 317 s on 32 vCPUs (AMD EPYC).", "HSE06 single point with a search for lower states in our DFT code, 4 runs (192 to 193 atoms): 40 to 102 s each on one H200.", "HSE06 relaxation in our DFT code, 3 runs (192 atoms): 18 to 28 s each on one H200.", "HISS single point with a search for lower states in our DFT code, 4 runs (192 to 193 atoms): 60 to 116 s each on one H200.", "TASK single point with a search for lower states in our DFT code, 4 runs (192 to 193 atoms): 150 to 849 s each on 16 vCPUs (AMD EPYC).", "r²SCAN relaxation in our DFT code, 3 runs (192 atoms): 13 to 14 s each on one H100.", "r²SCAN single point with a search for lower states in our DFT code (192 atoms): 19 s on one H100.", "HSE06 relaxation in our DFT code (192 atoms): 20 s on one H100.", "HSE06 single point with a search for lower states in our DFT code (192 atoms): 44 s on one H100.", "HISS single point with a search for lower states in our DFT code (192 atoms): 60 s on one H100."]}